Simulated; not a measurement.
{"formula": "Li2Fe(AsO4)(CO3)", "space_group": "P2_1/m", "property": "relaxed structure and formation energy", "method": {"name": "r²SCAN+U (U = 2.5 eV on Fe)", "program": "dft", "known_error": "On oxides and halides with a U in our tests, it missed measured formation enthalpies by 0.03 eV per atom and volumes by 1% on average. Its competing phases and elements may have used any of our builds. Put on one zero, their energies agreed within 0.13 meV per atom in nine of ten, but about one magnetic run in fifty ended in another state."}, "notes": ["A learned potential took the relaxation's first steps, and DFT finished it. No distortion of lower symmetry was looked for, except any that an order of spins or orbitals brings, so the crystal may be unstable against one.", "The hull is built from a list of measured and predicted phases of these elements, in the same method. Most of those were relaxed by a learned potential and then loosely by DFT, which in a few left the potential's cell as it was.", "The energies of the metals with a U, and of O₂, F₂ and Cl₂, each have a shift that is fitted to measured formation enthalpies.", "A label such as O1 counts that element's sites, in the structure's order.", "Its gap is called direct or indirect in the zone of the magnetic cell, which is twice as large as the crystal's primitive cell and folds its bands.", "In our tests on oxides, the gap in r²SCAN with a U missed measured ones by 0.5 eV on average, and was about as often too wide as too narrow.", "r²SCAN+U can choose the wrong magnetic order, or give one to a crystal that really has none."], "structure": {"cell": {"a": 5.061, "b": 6.53, "c": 8.529, "beta": 93.19}, "sites": [["Li", "4f", 0.2074, 0.0138, 0.2946], ["Fe", "2e", 0.7853, 0.25, 0.1561], ["C", "2e", 0.7398, 0.25, 0.4476], ["As", "2e", 0.2773, 0.25, 0.9196], ["O", "2e", 0.1695, 0.25, 0.104], ["O", "2e", 0.5421, 0.25, 0.3421], ["O", "2e", 0.6125, 0.25, 0.9454], ["O", "2e", 0.707, 0.25, 0.5924], ["O", "2e", 0.9722, 0.25, 0.3898], ["O", "4f", 0.1691, 0.0469, 0.8157]], "relaxed_in": "r²SCAN+U (U = 2.5 eV on Fe)", "before_relaxation": {"source": "a calculated one from the Materials Project", "space_group": "P2_1/m", "cell": {"a": 5.181, "b": 6.61, "c": 8.666, "beta": 93.47}, "sites": [["Li", "4f", 0.2064, 0.0134, 0.2942], ["Fe", "2e", 0.7875, 0.25, 0.1575], ["C", "2e", 0.7382, 0.25, 0.4462], ["As", "2e", 0.2771, 0.25, 0.922], ["O", "2e", 0.1662, 0.25, 0.106], ["O", "2e", 0.5418, 0.25, 0.3418], ["O", "2e", 0.6102, 0.25, 0.9497], ["O", "2e", 0.7097, 0.25, 0.5904], ["O", "2e", 0.9669, 0.25, 0.3874], ["O", "4f", 0.1708, 0.0464, 0.8156]]}}, "values": {"formation_energy_eV_per_atom": -1.797, "energy_above_hull_meV_per_atom": 41, "band_gap_eV": 2.54, "gap_is_direct": false, "least_direct_gap_eV": 2.61, "density_g_per_cm3": 3.17, "volume_Å3_per_atom": 11.73, "magnetic_order": "antiferromagnetic", "kind_of_order_is_decided_in_this_method": true, "net_moment_μB_per_formula_unit": 0.0, "dimensions_of_bonding": 3, "is_polar": false, "nearest_neighbours_Å": {"C–O": 1.26, "As–O": 1.67, "Fe–O": 1.95, "Li–O": 2.01}, "neighbours": {"Li": "5 O at 2.01 to 2.31 Å", "Fe": "6 O at 1.95 to 2.16 Å [FeO₆ octahedron, uneven bonds, angles 63 to 117°]", "C": "3 O (1 at 1.26, 1 at 1.30 and 1 at 1.31 Å)", "As": "4 O (2 at 1.67, 1 at 1.69 and 1 at 1.70 Å) [AsO₄ tetrahedron, angles 105 to 112°]", "O1": "1 As at 1.69 Å, 1 Fe at 2.02 Å and 2 Li at 2.24 Å", "O2 and O5": "1 C at 1.30 to 1.31 Å, 1 Fe at 2.06 to 2.16 Å and 2 Li at 2.14 to 2.31 Å", "O3": "1 As at 1.70 Å and 1 Fe at 1.95 Å (As–O–Fe 121°)", "O4": "1 C at 1.26 Å and 2 Li at 2.01 Å", "O6": "1 As at 1.67 Å, 1 Fe at 1.97 Å and 1 Li at 2.12 Å"}, "shortest_distances_of_other_pairs_Å": {"Li–Fe": 2.84, "Li–Li": 3.08}, "lowest_mixture_of_other_formulas": [{"formula": "LiFe(CO3)2", "space_group": "R-3", "share_of_atoms": 0.417, "formation_energy_eV_per_atom": -1.751, "structure_is_from": "the Materials Project"}, {"formula": "LiFeAs2O7", "space_group": "C2", "share_of_atoms": 0.275, "formation_energy_eV_per_atom": -1.677, "structure_is_from": "the Materials Project"}, {"formula": "Li3AsO4", "space_group": "Pmn2_1", "share_of_atoms": 0.267, "formation_energy_eV_per_atom": -2.161, "structure_is_from": "the Materials Project"}, {"formula": "Fe2O3", "space_group": "R-3c", "share_of_atoms": 0.042, "formation_energy_eV_per_atom": -1.703, "structure_is_from": "the Materials Project"}], "energy_above_that_mixture_meV_per_atom": 41}, "notes_on_the_results": {"notes": ["Through its 5 O, Li shares faces with 1 Li and 1 Fe, and corners with 1 Li (Li–O–Li 118°), 1 Fe, 3 C and 2 As. Through its 6 O, Fe shares faces with 2 Li, an edge with 1 C, and corners with 2 Li and 4 As. Through its 3 O, C shares an edge with 1 Fe, and corners with 6 Li. Through its 4 O, As shares corners with 4 Li and 4 Fe.", "The formation energy is relative to bcc Li, Fe's fitted energy, graphite, black As (not its usual form) and O₂'s fitted energy.", "No other structure of this formula was found to lie lower.", "Occupations of the d shells' natural orbitals, out of 1 for each spin, with U = 2.5 eV on Fe: Fe, majority 1.00 × 3, 0.99 × 2 and minority 0.27, 0.25, 0.09, 0.08, 0.07."]}, "run_times": {"relaxation_and_ground_state": ["The learned potential PET-OMat, first guess at the structure, which DFT may not use (24 atoms): 19 s on 4 vCPUs (Intel Xeon).", "r²SCAN+U single point, 12 runs (spin-polarised): from 8 s (24 atoms, 24 k-points, light settings) to 34 s (48 atoms, 12 k-points, light settings) on 4 vCPUs, summing to 4.1 min.", "r²SCAN+U single point, 2 runs (48 atoms, 12 k-points, spin-polarised, light settings): 5 to 7 s each on 16 vCPUs (AMD EPYC).", "r²SCAN+U single point, 3 runs (spin-polarised): from 3 s (24 atoms, 144 k-points) to 4 s (48 atoms, 72 k-points) on one H100 GPU, summing to 11 s.", "r²SCAN+U relaxation (24 atoms, 36 k-points, spin-polarised, 7 steps): 11 s on 16 vCPUs (AMD EPYC).", "r²SCAN+U single point (24 atoms, 24 k-points, light settings): 25 s on 4 vCPUs (Intel Xeon 6975P-C).", "r²SCAN+U single point (24 atoms, 24 k-points, light settings): 18 s on 16 vCPUs (Intel Xeon).", "r²SCAN+U single point with band energies, 2 runs (48 atoms, 72 k-points, spin-polarised): 5 s (bands at 28 k-points) and 5 s (bands at 53 k-points) on one H100 GPU.", "Together these used 30 vCPU-minutes and 21 s of an H100."]}}